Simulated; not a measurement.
{"formula": "Fe2CoAl4", "space_group": "I4/mmm", "property": "magnetic ground state among collinear orders", "method": {"name": "r²SCAN", "program": "dft", "known_error": "On metals of V to Ni other than oxides and halides in our tests, it told rightly whether a magnet has a net moment or is an antiferromagnet in 82 of 96, made strong magnets' net moments 14% too large on average, and gave moments to 13 of 22 that have no magnetic order. Its competing phases and elements may have used any of our builds. Put on one zero, their energies agreed within 0.13 meV per atom in nine of ten, but about one magnetic run in fifty ended in another state."}, "notes": ["The moments are spins alone, and a site's is that within a sphere whose radius is about 0.4 of its atom's shortest bond.", "Moments that are too large can reverse the polarisation's sign, as they do in iron.", "r²SCAN puts the magnetic metals Cr, Fe and Co too low in energy beside many of their compounds, so one that has been made can seem unstable, most of all where that element is among its competing phases.", "In our tests r²SCAN made most magnetic metals' net moments too large, a few by over half. A weak moment can be several times too large, and even a large one may not be real."], "caution": "Some of these results are doubtful; see the notes after them.", "structure": {"cell": {"a": 5.859, "c": 5.498}, "sites": [["Fe", "4c", 0, 0.5, 0], ["Co", "2a", 0, 0, 0], ["Al", "8f", 0.25, 0.25, 0.25]], "relaxed_in": "r²SCAN", "starting_structure": "a calculated one from the Alexandria database"}, "values": {"magnetic_order": "ferrimagnetic", "kind_of_order_is_decided_in_this_method": true, "net_moment_μB_per_formula_unit": 2.15, "magnetisation_T": 0.27, "site_moments_μB": {"Fe": 1.87, "Co": -1.27, "Al": -0.04}, "spin_polarisation_at_fermi_level_percent": -5, "list_of_orders": [{"order": "the ground state's order (spins opposed in none of the Fe–Fe pairs at 2.75 Å, all of the Co–Fe pairs at 2.93 Å and none of the Fe–Fe pairs at 4.14 Å)", "energy_meV_per_magnetic_atom": 0}, {"order": "spins opposed in all of the Fe–Fe pairs at 2.75 Å, half of the Co–Fe pairs at 2.93 Å and all of the Fe–Fe pairs at 4.14 Å (1.0 μB on Co)", "energy_meV_per_magnetic_atom": 44}, {"order": "spins opposed in none of the Fe–Fe pairs at 2.75 Å, half of the Co–Fe pairs at 2.93 Å and all of the Fe–Fe pairs at 4.14 Å (0.8 μB on Co)", "energy_meV_per_magnetic_atom": 46}]}, "ground_state": {"method": "r²SCAN", "program": "dft", "energy_above_hull_meV_per_atom": 122}, "notes_on_the_results": {"notes": ["By their coarse meshes of k-points, the list's energies can be several meV off.", "The polarisation is averaged over about 0.1 eV, and is negative since it favours the minority spin.", "Spins are parallel out to 2.75 Å, and opposed in all of the Co–Fe pairs at 2.93 Å and in all at 4.02 Å.", "This is the lowest state found from 14 collinear starts. The list's distances and energies, per Fe or Co atom, are from rougher runs with fewer k-points, on the structure relaxed from parallel spins. Some spins of a parallel start turned over by themselves, so there is no relaxed parallel state to compare with. The list leaves out further states, from +54 up."]}}